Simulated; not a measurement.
{"formula": "GaBO3", "space_group": "R-3c", "property": "relaxed structure and ground state", "method": {"name": "BEEF-vdW", "program": "VASP 6.6.1", "in_general": "The crystal is relaxed with density functional theory in VASP, a plane-wave PAW code, using BEEF-vdW, a nonlocal van der Waals functional that was trained on molecules, solids and surfaces, with spin. DFT starts from a learned potential's guess (PET-MAD or PET-OMat) where that lies near the starting structure, and from the starting structure too where the guess goes far. A few collinear magnetic orders are tried wherever a moment survives, and the relaxation keeps the starting symmetry unless such an order lowers it. All this is at 0 K, for perfectly ordered crystals, without zero-point energy, spin–orbit coupling or a Hubbard U. VASP gives the energies, forces and stresses, and our own optimiser moves the atoms and the cell, with the stress corrected for the finite cutoff."}, "structure": {"cell": {"a": 4.638, "c": 14.479}, "sites": [["Ga", "6b", 0, 0, 0], ["B", "6a", 0, 0, 0.25], ["O", "18e", 0.2984, 0, 0.25]], "relaxed_in": "BEEF-vdW", "starting_structure": "a measured one from the Crystallography Open Database", "before_relaxation": {"space_group": "R-3c", "cell": {"a": 4.566, "c": 14.176}, "sites": [["Ga", "6b", 0, 0, 0], ["B", "6a", 0, 0, 0.25], ["O", "18e", 0.302, 0, 0.25]]}}, "values": {"volume_Å3_per_atom": 8.99, "density_g_per_cm3": 4.75, "formation_energy_eV_per_atom": -2.087, "band_gap_eV": 3.74, "least_direct_gap_eV": 3.74, "magnetic_order": "none"}, "measured": ["Measured at 100 K: a = 4.566 Å and c = 14.176 Å (Wang et al., Crystals, 2015; COD 1520321). The relaxed volume is 5.4% larger. In the measured cell, the relaxed fractional coordinates put every atom within 0.02 Å of its measured place."], "notes_on_the_results": {"notes": ["Relaxed GaBO₃: space group R-3c, 10 atoms in the primitive cell, 8.99 Å³ per atom, 4.75 g/cm³", "Neighbours: Ga has 6 O at 2.03 Å [GaO₆ octahedron]. B has 3 O at 1.38 Å. O has 1 B at 1.38 Å and 2 Ga at 2.03 Å. The shortest Ga–Ga distance is 3.60 Å.", "Formation energy: −2.087 eV per atom, from α-Ga (space group Cmce), α-rhombohedral B (space group R-3m) and O₂ molecules.", "Magnetism: no moments survive from a start with parallel spins.", "Band gap (BEEF-vdW): 3.74 eV, direct, at Γ."]}, "run_times": {"this_calculation": ["VASP, BEEF-vdW single point, 2 runs (10 atoms): 32 s (245 k-points) and 37 s (4×4×4 k-mesh, spin-polarised, light settings) on 16 vCPUs.", "The learned potential PET-OMat, finite-difference Hessian to precondition DFT's relaxation (10 atoms): 9 s on 4 vCPUs (Intel Xeon).", "VASP, BEEF-vdW relaxation (10 atoms, 4×4×4 k-mesh, 3 steps): 57 s on 16 vCPUs (Intel Xeon).", "VASP, BEEF-vdW single point with band energies (10 atoms, 100 k-points, bands at 104 k-points): 37 s on 16 vCPUs (Intel Xeon).", "Together these used 44 vCPU-minutes."]}}